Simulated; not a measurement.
{"title": "HF breaking the Si–Si back bond of (*Si)₂SiF₂, on Si₀.₅Ge₀.₅(100)-(2×1), with one H on each dimer atom (after 1 HF), at site 6", "sort": "cleavage of a back bond", "process": "chemical etching, by neutral molecules or atoms in a vacuum, with no ions, light or solvent", "equation": "(*Si)₂SiF₂ + HF(g) → (*Si)SiF₃ + *SiH", "notation": "A star marks an atom that is bound to the rest of the solid, a dot a dangling bond, and (g) one molecule or atom in the gas.", "surface": "Si₀.₅Ge₀.₅(100)-(2×1), with one H on each dimer atom. On the reacting Si atom, F took the place of H. The surface had already been through (*GeH)(*Si)₂SiF + HF(g) → (*Si)₂SiF₂ + *GeH₂. Each earlier step gave the lowest such product that a search found, whatever its barrier.", "molecules": ["HF, hydrogen fluoride"], "series": [{"series": "A molecule breaks one of a surface atom's bonds (the etchant: HF; the surface: Si₀.₅Ge₀.₅(100)-(2×1), with one H on each dimer atom; the site: 6; the bond: to *Si (a back bond); the atom's end groups: F₂; the atom's bonds to the solid: 2; the earlier steps: 1 × HF)", "what_changes": "the proton's relay", "here": "none"}, {"series": "A molecule breaks one of a surface atom's bonds (the etchant: HF; the proton's relay: none; the atom's end groups: F₂; the atom's bonds to the solid: 2; the earlier steps: 1 × HF; the kind of bond: one to the solid)", "what_changes": "the surface and its site, and where an atom has unlike bonds the one that breaks", "here": "Si₀.₅Ge₀.₅(100)-(2×1), with one H on each dimer atom; site 6; (*Si)₂SiF₂; bond to *Si (a back bond)"}, {"series": "A molecule breaks one of a surface atom's bonds (the etchant: HF; the proton's relay: none; the surface: Si₀.₅Ge₀.₅(100)-(2×1), with one H on each dimer atom; the site: 6; the atom's end groups at first: F; the kind of bond: one to the solid; the earlier steps' gas: HF)", "what_changes": "the number of earlier steps on that atom, and where an atom has unlike bonds the one that breaks", "here": "1, (*Si)₂SiF₂, bond to *Si (a back bond)"}], "method": {"slab": "The slab was cut from the bulk crystal, with 7 atomic layers and an H-capped back. The lowest 2 layers and their H are held. For this record DFT relaxed all but the 32 held atoms of the slab's 82 (Ge₂₈Si₂₈H₂₄F₂), in a periodic cell of 11.07 by 11.07 Å at 90° (1.22 nm²) that is 25 Å high. The cell's sides and the held atoms' places were set beforehand, with our DFT code, another plane-wave PAW code.", "dft": "Plane-wave PAW DFT in VASP 6.6.1, with a cutoff of 500 eV, a 2×2 mesh of k-points shifted from Γ by 0.5 and 0.5 of a step, Gaussian smearing of 0.01 eV and a dipole correction. Each gas is one molecule in a box, at the same cutoff. The PAW datasets are VASP's F_GW_new, Ge_GW, H_GW and Si, whose projectors are applied in real space on slabs. Structures were converged on r²SCAN+rVV10's own forces, to 0.03 eV/Å unless a doubt says otherwise, by our optimiser, in which a learned potential only chooses the next point. Each energy is then a single point from a fresh start, with its total moment held at a whole number. Where a closed shell on a slab had orbitals that polarise easily, or a narrow gap, a start with opposed moments was tried too, and a triplet if that won, if the gap was narrow or, in r²SCAN+rVV10, if one atom had filled and empty levels close together. A molecule with a small gap was tried at other total moments. Other methods began from r²SCAN+rVV10's moments, and on a slab kept an open shell's total. The lowest state is given, and that search can miss a lower one. The values in HSE06-D3(BJ), rev-vdW-DF2 and RPBE are such single points on r²SCAN+rVV10's structures, and not those methods' own minima or saddles. RPBE has no dispersion term, so can put a state that dispersion binds, as it does a large adsorbed molecule, far too high. Short launches in RPBE start each run, seed its spins, and print the charges of r²SCAN+rVV10's orbitals, which they then hold still. Their energies and forces, of which VASP can warn, aren't used. HSE06's exact exchange is on VASP's coarser grid (PRECFOCK = Fast), which by an estimate puts about 1% of such cases off by 0.02 to 0.05 eV, or over 10% of a small value.", "search": "Paths were searched with the potential PET-MAD (PET-MAD-S 1.6, learned from r²SCAN without spin), with D3(BJ) added. From 2 choices of reacting atoms it relaxed 96 poses with the bonds half made, tried to climb from 3 of them to saddles, and drove the bonds from 26 other starts, and found 8 paths, repeats included. 3 of the lowest paths were then tried in DFT. The record gives one that runs downhill from the gas if there is one, and otherwise the lowest, preferring those without side reactions. Each saddle has a negative curvature in DFT, and was followed down on both sides. A lower path, or another reaction altogether, may exist. Any barrier between the gas and the path's start wasn't searched for in DFT. Beside those counts, a second search from 22 new starts, with another learned potential, offered DFT two further paths. The path that is given came from it. The lowest product was also sought by a second search, from new starts.", "clusters": "A value “on a cluster” is the slab's in HSE06-D3(BJ), plus the named method's less HSE06-D3(BJ)'s on H13F3GeSi5, which is cut from each structure around the reacting atoms, with H on its 11 cut bonds. A gas is its own cluster. Those runs are PySCF's, all-electron and scalar-relativistic (X2C), with density fitting and no counterpoise correction. The functionals are in x2c-TZVPPall with added diffuse functions, and the VV10 and rVV10 terms are evaluated on densities that were converged without them. CCSD(T) is on restricted Hartree–Fock orbitals in x2c-TZVPPall, with a frozen core, and without the empty natural orbitals that MP2 and HSE06 hardly fill. MP2 adds those orbitals and the step to x2c-QZVPPall with diffuse functions, without extrapolating. Whatever the cluster leaves out, such as most of a molecule's binding by dispersion, stays the hybrid's. As a test of the cut, the change from r²SCAN+rVV10 to HSE06-D3(BJ) in the barrier differs by 0.01 eV between cluster and slab, or 1% of that value. In six steps of deposition, ωB97M-V's values on a cluster lay a mean 0.07 eV (6%) from its values on the whole slab in our DFT code, mostly binding more, and 0.19 eV (25%) for one adsorption.", "zero_point_terms": "They are harmonic, from the vibrations of 11 atoms at and around the reacting bonds, with all the others held. DFT's are from central differences of 0.03 Å, which soften the turning of an X–H, so that a free H₂'s or HF's reads up to about 200i cm⁻¹. "}, "known_errors": ["Where 17 saddles from the same search were set against experiments, mostly for small molecules on silicon and metals, r²SCAN+rVV10's energy from the gas was off by 0.38 eV on average (70% of their mean size), and too low in 16. Against seven measured activation energies of eliminations from silanes, halodisilanes and germanes in the gas, r²SCAN+rVV10 with zero-point terms was off by 0.18 eV on average (8%), and missed our mark on the changes between like reactions (0.28 eV off, or about 100% of their mean size). On those molecules ωB97M-V (7%) and CCSD(T) (5%) met our marks. The highest step of one atom's removal didn't predict the measured activation energies of eight whole etches of Si and SiO₂, and missed our mark. Three of those, all by halogens or their atoms, had a stage for which no path to a stable product was found, and the other five were off by 0.8 eV on average (about 80%). These checks, and any counts of repeated searches, are from calculations in our DFT code, another code. The quickest 26 of 28 steps that were searched afresh in both codes had the same sort of outcome, though in one a search found only a part of the path. Their r²SCAN+rVV10 barriers and other energies differed by a mean 0.018 eV (under 2%), and by at most 0.05 eV but for two reaction energies (0.13 and 0.28 eV), whose searches probably found different products. The other 2 weren't compared.", "In a random 44 steps with a whole barrier, a harder search from another seed moved that by a mean 0.04 eV (3%), and lowered no highest saddle by over 0.05 eV, but in two it found only a barrier 0.3 or 0.5 eV (5 or 48%) higher. Of eight with a partial or stray path, it lowered one by 1.05 eV (75% of those barriers' mean). Of 11 with no barrier, it gave a saddle in one. ", "Energies are electronic ones, extrapolated to no smearing, with no zero-point, thermal or entropy terms and no spin–orbit coupling. They hold for this slab and coverage, and the slab's size wasn't varied for this case.", "A surface that earlier steps prepared may not be in its lowest form. "], "doubts": ["The alloy is one random arrangement, with each layer half Ge and every dimer Si–Ge, whereas Ge gathers at a real face.", "Some of these results are doubtful; see the notes after them."], "reacting_bonds": {"mechanism_searched": "The reacting Si atom gains F, and the Si atom from which it parts gains H.", "site_and_mechanism": "directly", "bonds_to_form": ["Si55–F83", "Si48–H84"], "bonds_to_break": ["F83–H84", "Si55–Si48"]}, "outcome": "One saddle was found on the path.", "values": [{"quantity": "barrier", "definition": "The energy of the saddle less that of the adsorbed complex. The path itself starts 0.13 eV above the latter, and no barrier between those two was calculated.", "eV": {"r²SCAN+rVV10": 1.53, "CCSD(T) on a cluster": 1.92, "HSE06-D3(BJ)": 1.73, "rev-vdW-DF2": 1.52, "RPBE": 1.6, "ωB97M-V on a cluster": 1.8}, "agreement": "The slab's 3 methods with dispersion span 0.21 eV, or 14% of r²SCAN+rVV10's value.", "zero_point_term_to_add_eV": {"r²SCAN+rVV10": -0.13}}, {"quantity": "saddle's energy from the gas", "definition": "The energy of the saddle less that of the reactants apart. It's negative where the saddle lies below the gas's level.", "eV": {"r²SCAN+rVV10": 1.21, "CCSD(T) on a cluster": 1.68, "HSE06-D3(BJ)": 1.47, "rev-vdW-DF2": 1.25, "RPBE": 1.62, "ωB97M-V on a cluster": 1.53}, "agreement": "The slab's 3 methods with dispersion agree on the sign, and span 0.26 eV, or 21% of r²SCAN+rVV10's value. RPBE, without dispersion, has the same sign as r²SCAN+rVV10.", "zero_point_term_to_add_eV": {"r²SCAN+rVV10": -0.07}}, {"quantity": "reverse barrier", "definition": "The energy of the saddle less that of the path's end.", "eV": {"r²SCAN+rVV10": 2.51, "CCSD(T) on a cluster": 2.95, "HSE06-D3(BJ)": 2.54, "rev-vdW-DF2": 2.35, "RPBE": 2.4, "ωB97M-V on a cluster": 2.84}, "agreement": "The slab's 3 methods with dispersion span 0.19 eV, or 8% of r²SCAN+rVV10's value.", "zero_point_term_to_add_eV": {"r²SCAN+rVV10": -0.11}}, {"quantity": "adsorption energy", "definition": "The energy of the adsorbed complex less that of the reactants apart. It's negative where the gas binds, before it reacts. Only places near the reacting sites were searched.", "eV": {"r²SCAN+rVV10": -0.32, "CCSD(T) on a cluster": -0.24, "HSE06-D3(BJ)": -0.26, "rev-vdW-DF2": -0.27, "RPBE": 0.01, "ωB97M-V on a cluster": -0.27}, "agreement": "The slab's 3 methods with dispersion agree on the sign, and span 0.06 eV, or 19% of r²SCAN+rVV10's value.", "zero_point_term_to_add_eV": {"r²SCAN+rVV10": 0.06}}, {"quantity": "reaction energy", "definition": "The energy of the path's end less that of the reactants apart. It's negative where the step releases energy. The product is the minimum in which this path ends, and may not be the lowest.", "eV": {"r²SCAN+rVV10": -1.3, "CCSD(T) on a cluster": -1.27, "HSE06-D3(BJ)": -1.08, "rev-vdW-DF2": -1.1, "RPBE": -0.78, "ωB97M-V on a cluster": -1.31}, "agreement": "The slab's 3 methods with dispersion agree on the sign, and span 0.22 eV, or 17% of r²SCAN+rVV10's value. RPBE, without dispersion, has the same sign as r²SCAN+rVV10.", "zero_point_term_to_add_eV": {"r²SCAN+rVV10": 0.03}}], "rate_constants": {"about": "log₁₀ of rates in s⁻¹ over one saddle at one site, by harmonic transition-state theory. Each takes its method's energies, and r²SCAN+rVV10's quantum vibrations of the atoms that the zero-point terms cover, with those under 50 cm⁻¹ raised to that. The spread is that of the methods with dispersion. It isn't the whole error, since tunnelling, other paths, anharmonic motion and the other atoms' entropy are left out. None is given where a barrier is too low for the theory, or from a molecule that the method binds by under 3kT. They haven't been checked against measurements, and aren't rates of growth or etching.", "tables": [{"of": "From the gas over the saddle. It's for a free site and an ideal gas at 1 Torr, and holds while adsorbed molecules mostly desorb again. None is given where they would mostly fill the site.", "rates": [{"celsius": 25, "log10_per_second": {"r²SCAN+rVV10": -15.9, "CCSD(T) on a cluster": -23.9, "HSE06-D3(BJ)": -20.3, "rev-vdW-DF2": -16.7, "RPBE": -22.9, "ωB97M-V on a cluster": -21.4}, "spread_in_decades": 8.0}, {"celsius": 250, "log10_per_second": {"r²SCAN+rVV10": -7.8, "CCSD(T) on a cluster": -12.4, "HSE06-D3(BJ)": -10.3, "rev-vdW-DF2": -8.2, "RPBE": -11.8, "ωB97M-V on a cluster": -10.9}, "spread_in_decades": 4.6}, {"celsius": 600, "log10_per_second": {"r²SCAN+rVV10": -3.4, "CCSD(T) on a cluster": -6.1, "HSE06-D3(BJ)": -4.9, "rev-vdW-DF2": -3.6, "RPBE": -5.7, "ωB97M-V on a cluster": -5.2}, "spread_in_decades": 2.7}]}, {"of": "From the adsorbed complex over the saddle. The molecule can desorb instead, so this doesn't rank gases by how readily they react.", "rates": [{"celsius": 25, "log10_per_second": {"r²SCAN+rVV10": -11.4, "CCSD(T) on a cluster": -18.0, "HSE06-D3(BJ)": -14.8, "rev-vdW-DF2": -11.4, "RPBE": null, "ωB97M-V on a cluster": -16.0}, "spread_in_decades": 6.6}, {"celsius": 250, "log10_per_second": {"r²SCAN+rVV10": -1.4, "CCSD(T) on a cluster": -5.1, "HSE06-D3(BJ)": -3.3, "rev-vdW-DF2": -1.3, "RPBE": null, "ωB97M-V on a cluster": -4.0}, "spread_in_decades": 3.8}, {"celsius": 600, "log10_per_second": {"r²SCAN+rVV10": 4.0, "CCSD(T) on a cluster": null, "HSE06-D3(BJ)": null, "rev-vdW-DF2": null, "RPBE": null, "ωB97M-V on a cluster": null}}]}, {"of": "Backwards from the path's end over the saddle.", "rates": [{"celsius": 25, "log10_per_second": {"r²SCAN+rVV10": -27.9, "CCSD(T) on a cluster": -35.3, "HSE06-D3(BJ)": -28.5, "rev-vdW-DF2": -25.3, "RPBE": -26.0, "ωB97M-V on a cluster": -33.5}, "spread_in_decades": 10.0}, {"celsius": 250, "log10_per_second": {"r²SCAN+rVV10": -10.3, "CCSD(T) on a cluster": -14.5, "HSE06-D3(BJ)": -10.6, "rev-vdW-DF2": -8.8, "RPBE": -9.2, "ωB97M-V on a cluster": -13.5}, "spread_in_decades": 5.7}, {"celsius": 600, "log10_per_second": {"r²SCAN+rVV10": -0.8, "CCSD(T) on a cluster": -3.4, "HSE06-D3(BJ)": -1.0, "rev-vdW-DF2": 0.1, "RPBE": -0.2, "ωB97M-V on a cluster": -2.8}, "spread_in_decades": 3.5}]}]}, "notes": ["A separate search over sites and conformers found no product of this equation alone that lies more than 0.05 eV below this path's."], "states": {"about": "All of these are r²SCAN+rVV10's, unless a key names another method. An atom's number is its place in the cell, and a bonded neighbour is any atom within about 1.3 times the sum of the covalent radii, which at a saddle can be a mere contact. Energies count from the surface before the step, with any arriving gas far away. An imaginary wavenumber is from DFT's curvature along a direction that the optimiser's model gave, so its size is roughly a lower limit. Stiff vibrations are the harmonic ones above 1300 cm⁻¹, of the atoms around the reacting bonds alone. A slab's gap and edges are those of the whole thin slab at its k-points, surface states and underside included, so they aren't the material's own. Those points omit Γ, so they can overstate even the slab's gap, and serve only to compare states. Where a molecule has no bound empty level, its LUMO is a state of its box. The dipole is the whole cell's, and is positive where its positive end is on top. Bader's charges are left out where their basins were doubtful, and on a slab with covalent bonds between like atoms, where their signs can mislead. Hirshfeld's are on another scale, and are usually several times smaller. ", "in_order": [{"state": "the surface before the step", "is": "a minimum", "lengths_Å": {"Si55–Si48": 2.35}, "stiff_vibrations_per_cm": [2092], "bonded_neighbours_Å": {"Si48": "Si55 2.35, Si35 2.36, Si40 2.38, Ge56 2.41", "Si55": "F81 1.60, F80 1.61, Si47 2.34, Si48 2.35"}, "hirshfeld_charges_e": {"Si48": -0.01, "Si55": 0.32}, "gap_eV": {"r²SCAN+rVV10": 1.72, "HSE06-D3(BJ)": 2.11}, "band_edges_from_the_vacuum_eV": {"r²SCAN+rVV10": {"highest_filled": -5.23, "lowest_empty": -3.52}, "HSE06-D3(BJ)": {"highest_filled": -5.45, "lowest_empty": -3.34}}, "dipole_e_Å": -0.12}, {"state": "the arriving gas", "is": "a molecule of HF", "lengths_Å": {"F83–H84": 0.92}, "stiff_vibrations_per_cm": [4055], "bonded_neighbours_Å": {"F83": "H84 0.92", "H84": "F83 0.92"}, "hirshfeld_charges_e": {"F83": -0.22, "H84": 0.22}, "homo_lumo_gap_eV": {"r²SCAN+rVV10": 9.72, "HSE06-D3(BJ)": 10.73}}, {"state": "the adsorbed complex", "is": "a minimum off the path, the lowest that was found with the gas whole, which may lie at another site", "energy_eV": -0.32, "lengths_Å": {"F83–H84": 0.93, "H84–F80": 1.7, "F83–F80": 2.61}, "stiff_vibrations_per_cm": [2123, 3760], "bonded_neighbours_Å": {"F80": "Si55 1.64", "F83": "H84 0.93", "H84": "F83 0.93"}, "hirshfeld_charges_e": {"F80": -0.14, "F83": -0.19, "H84": 0.14}, "gap_eV": {"r²SCAN+rVV10": 1.71, "HSE06-D3(BJ)": 2.11}, "dipole_e_Å": -0.18}, {"state": "the path's start", "is": "a minimum", "energy_eV": -0.19, "lengths_Å": {"Si55–F83": 3.49, "Si48–H84": 3.32, "F83–H84": 0.94, "Si55–Si48": 2.36}}, {"state": "the saddle", "is": "a saddle", "energy_eV": 1.21, "lengths_Å": {"Si55–F83": 1.84, "Si48–H84": 1.82, "F83–H84": 1.15, "Si55–Si48": 2.76}, "angles_deg": {"H84–F83–Si55": 83, "Si48–Si55–F83": 75, "F83–H84–Si48": 154, "Si55–Si48–H84": 48}, "imaginary_wavenumber_per_cm": 796, "stiff_vibrations_per_cm": [2079], "bonded_neighbours_Å": {"Si48": "H84 1.82, Si35 2.36, Si40 2.40, Si55 2.76, Ge56 2.47", "Si55": "F80 1.60, F81 1.61, F83 1.84, Si47 2.37, Si48 2.76", "F83": "H84 1.15, Si55 1.84", "H84": "F83 1.15, Si48 1.82"}, "hirshfeld_charges_e": {"Si48": -0.01, "Si55": 0.37, "F83": -0.1, "H84": 0.06}, "gap_eV": {"r²SCAN+rVV10": 1.61, "HSE06-D3(BJ)": 1.99}, "dipole_e_Å": -0.19}, {"state": "the path's end", "is": "a minimum", "energy_eV": -1.3, "lengths_Å": {"Si55–F83": 1.58, "Si48–H84": 1.49, "F83–H84": 2.74, "Si55–Si48": 3.74}, "stiff_vibrations_per_cm": [2101, 2143], "bonded_neighbours_Å": {"Si48": "H84 1.49, Si35 2.33, Si40 2.39, Ge56 2.39", "Si55": "F83 1.58, F81 1.59, F80 1.59, Si47 2.33", "F83": "Si55 1.58", "H84": "Si48 1.49"}, "hirshfeld_charges_e": {"Si48": 0.06, "Si55": 0.46, "F83": -0.18, "H84": -0.09}, "gap_eV": {"r²SCAN+rVV10": 1.8, "HSE06-D3(BJ)": 2.21}, "dipole_e_Å": -0.19}]}, "structures": {"about": "Positions in Å of the reacting groups and the atoms that hold them, with the vacuum along +z. The minima and saddles are r²SCAN+rVV10's. The slab is periodic in its plane, so two bonded atoms may be printed a cell apart.", "the path's start": "Si35 2.72 -0.06 12.44; Si40 0.04 2.81 12.57; Si47 -1.34 -1.46 13.90; Si48 1.43 1.34 13.84; Si55 -0.11 0.11 15.12; Ge56 3.30 2.16 15.13; F80 -1.23 1.11 15.70; F81 0.59 -0.49 16.43; F83 0.46 3.18 16.67; H84 1.36 2.93 16.76", "the saddle": "Si35 2.73 -0.06 12.46; Si40 0.03 2.78 12.60; Si47 -1.35 -1.45 13.91; Si48 1.38 1.26 13.87; Si55 -0.29 -0.13 15.57; Ge56 3.31 2.21 15.10; F80 -1.33 1.04 15.89; F81 -0.45 -1.23 16.74; F83 1.01 0.59 16.66; H84 1.39 1.05 15.67", "the path's end": "Si35 2.81 -0.04 12.36; Si40 0.03 2.76 12.57; Si47 -1.46 -1.47 13.99; Si48 1.52 1.32 13.75; Si55 -1.14 -0.17 15.90; Ge56 3.26 2.15 15.17; F80 -0.92 1.40 15.75; F81 -2.54 -0.26 16.66; F83 -0.05 -0.68 16.93; H84 0.76 0.28 14.49"}, "notes_on_the_results": {"doubts": ["Another proposed path, which might be lower, came to nothing in DFT. It reacted in another way first."]}, "run_times": ["search for the lowest product with the learned potential PET-MAD and D3(BJ), 2 runs (82 to 84 atoms): 202 to 214 s each on 16 vCPUs (AMD EPYC).", "relaxations with the learned potential PET-MAD and D3(BJ) (82 atoms): 143 s on 8 vCPUs (AMD EPYC).", "search for the step's paths with the learned potential PET-MAD and D3(BJ) (84 atoms): 4,635 s on 16 vCPUs (AMD EPYC).", "starts for a second search with the learned potential PET-MAD and D3(BJ) (84 atoms): 301 s on 8 vCPUs (AMD EPYC).", "searches for saddles and their ends with a learned potential, and not DFT (84 atoms): 31 s on one shared H100.", "single points on a second search's paths with the learned potential PET-MAD and D3(BJ) (84 atoms): 58 s on 4 vCPUs (AMD EPYC).", "first guesses at the step's saddles with the learned potential PET-MAD and D3(BJ) (84 atoms): 335 s on 16 vCPUs (AMD EPYC).", "relaxations with a learned potential, and not DFT (84 atoms): 35 s on one shared H100.", "checks of the proposed structures with the learned potential PET-MAD and D3(BJ) (84 atoms): 22 s on 8 vCPUs (AMD EPYC).", "single points of a molecule or a capped cluster in HSE06-D3(BJ), ωB97M-V, r²SCAN+rVV10, in a triple-zeta basis, in PySCF, 5 runs (2 to 22 atoms): 10 to 263 s each on 8 vCPUs (AMD EPYC, Intel Xeon).", "CCSD(T) of a molecule or a capped cluster in a triple-zeta basis, with MP2 in a quadruple-zeta one, in PySCF, 4 runs (20 to 22 atoms): 853 to 2,289 s each on 16 vCPUs (AMD EPYC, Intel Xeon).", "CCSD(T) of a molecule or a capped cluster in a triple-zeta basis, with MP2 in a quadruple-zeta one, in PySCF (2 atoms): 10 s on 8 vCPUs (AMD EPYC)."]}